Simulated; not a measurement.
{"formula": "K2NiBr5", "space_group": "P4/mmm", "property": "magnetic ordering temperature, exchange couplings and magnons", "method": {"name": "r²SCAN linear response, with a classical Monte Carlo", "program": "The DFT code and UppASD 6.0.2"}, "notes": ["The spins are turned slightly, with all the electrons free to relax, and the energy is mapped on E = −Σ J e·e over pairs of unit vectors, so a positive J favours parallel spins.", "The response leaves out the U with which the crystal was relaxed.", "The Curie–Weiss temperature is much rougher than an ordering temperature, and can have the wrong sign where couplings compete.", "A coupling's neighbours are the number of such pairs that an atom of its first site has, on average.", "The remaining notes are on the crystal's structure and ground state.", "r²SCAN+U+rVV10 can choose the wrong magnetic order, or give one to a crystal that really has none."], "caution": "Some of these results are doubtful; see the notes after them.", "values": {"neel_temperature_K": 340, "mean_field_temperature_K": 561, "curie_weiss_temperature_K": -135, "model_keeps_the_order": true, "magnon_bandwidth_meV": 440, "fastest_magnon_speed_km_per_s": 200, "slowest_magnon_speed_km_per_s": 100, "mean_spins_with_what_they_induce_μB": {"Ni": 0.85}, "chief_couplings": [{"pair": "Ni–Ni", "distance_Å": 5.11, "neighbours": 2, "spins": "opposed", "J_meV": -49.1}, {"pair": "Ni–Ni", "distance_Å": 6.95, "neighbours": 4, "spins": "parallel", "J_meV": 9.6}, {"pair": "Ni–Ni", "distance_Å": 8.63, "neighbours": 8, "spins": "opposed", "J_meV": 1.0}, {"pair": "Ni–Ni", "distance_Å": 9.84, "neighbours": 4, "spins": "parallel", "J_meV": 2.0}, {"pair": "Ni–Ni", "distance_Å": 10.21, "neighbours": 2, "spins": "parallel", "J_meV": 5.3}]}, "structure": {"cell": {"a": 6.955, "c": 5.105}, "sites": [["K", "2e", 0, 0.5, 0.5], ["Ni", "1a", 0, 0, 0], ["Br", "1b", 0, 0, 0.5], ["Br", "4j", 0.2498, 0.2498, 0]], "relaxed_in": "r²SCAN+U+rVV10 (U = 2.4 eV on Ni)", "starting_structure": "a calculated one, made by putting other elements into a structure from the Materials Project or the Crystallography Open Database and relaxing it with the learned potential PET-OMat"}, "ground_state": {"method": "r²SCAN+U+rVV10", "program": "dft", "energy_above_hull_meV_per_atom": 101, "magnetic_order": "antiferromagnetic"}, "notes_on_the_results": {"notes": ["An oxide or a halide without a gap is often a false metal, whose couplings can be far from the real crystal's.", "In this calculation it is a metal.", "All of one atom's couplings add up to: Ni +145 meV. In such a sum each counts as positive where it favours this order. The model fades them out between 12 and 24 Å, and each sum is of the faded ones, though the chief couplings are given whole. In the model, parallel spins lie 90 meV per spin above this order, with the structure held.", "In the model this order is stable against every small turn, so no spiral, canting or other order lies lower.", "Moments this small change their size as they turn, which the model leaves out, so the temperatures may be wrong by a factor of two or more.", "The magnons are from linear spin-wave theory without anisotropy. The higher magnons would be broadened by the electrons' spin flips. The model holds these small moments at a fixed size, so its magnons may be far off.", "The response is on a k-mesh of 245 points, with a smearing of 0.1 eV.", "A metal's distant couplings converge slowly. In our test on 142 metals of up to 16 atoms, by the force theorem, a k-mesh 1.5 times as fine, with the couplings faded out by 36 Å, changed the mean-field temperature by a median 1%. It changed those stiffnesses and magnon speeds that we would give as values by a median 3%, and one in ten by over 14%, and it reversed the order's stability against small turns in 9 of the metals.", "The remaining notes are on the crystal's structure and ground state.", "The crystal comes out as a metal with its U, which suits insulators: a U favours moments, and an order of charges or orbitals that would open a gap can be missed."]}, "run_times": {"this_property": ["r²SCAN single point (16 atoms, 36 k-points, spin-polarised, light settings): 39 s on 4 vCPUs (Intel Xeon).", "r²SCAN single point with exchange couplings (16 atoms, 245 k-points, spin-polarised): 3.1 min on 16 vCPUs (Intel Xeon).", "UppASD, classical Heisenberg Monte Carlo temperature scan with the model's ground state and spin waves (2 spins and 228 couplings per cell, supercells of some thousands of spins): 2.1 min on 2 vCPUs (AMD EPYC).", "Together these used 56 vCPU-minutes."]}}